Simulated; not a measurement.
{"step": "CuCl* + H* → Cu* + HCl*", "face": "θ-CuAl₂(101)", "about": "Part of a network of reactions for the thermal atomic layer deposition of CuAl2 on itself. The slab was cut from the crystal at rev-vdW-DF2's lattice (a = 6.044, c = 4.870 Å), and is 6.3 Å thick, with its lowest 42% of atoms held and Al and Cu outermost. In rev-vdW-DF2 its surface energy is 20% above that of the lowest face that was tried, (001), at chemical potentials midway between those of the film's equilibria with its two neighbouring solids. In rev-vdW-DF2's tests of this slab with Cl, CO and an adatom, a finer k-mesh than the energies' moved an energy of adsorption by up to 0.03 eV (2.5%), a wider cell (where the site was the same) by 0.01 eV (1.1%), and more held layers by 0.11 eV (10.4%), where the percentages are of those energies' mean size. By rev-vdW-DF2's static energies this ending would take up more Al even at the film's Al-poor limit, so a lone fragment here binds to a face that would probably be partly covered. The film is taken to be this form of the crystal, though it may grow in another, or be amorphous.", "method": "Plane-wave PAW DFT in our DFT code. rev-vdW-DF2 made the structures and vibrations, from starts that learned potentials proposed, and r²SCAN+rVV10, optB88-vdW and RPBE are single points on those structures. optB88-vdW is close kin to rev-vdW-DF2, so their agreement shows little, and RPBE has no dispersion, so it binds large fragments too weakly. A star marks what is adsorbed. Each fragment is alone in its cell on a clean face, where a film that grows is crowded and rough. Energies are electronic, with no zero-point energy unless they say so. The slab is Al48Cu24, with its lowest 30 atoms held, in a cell of 1.41 nm² by 22.5 Å, with a dipole correction. Its k-mesh is 2×2 shifted for structures and 3×3 shifted for energies, which are extrapolated from a Gaussian smearing of 0.2 eV. Each energy had a search for lower electronic states. rev-vdW-DF2's also tested for a magnet, and the other methods have spin only where it found one. Wavenumbers are with the slab held still, so by the reduced mass the stretch of a bond to one of its atoms is too low, by up to about half where that atom is much the lighter. Reactants and products are each at their lowest found, and apart, from runs that aren't among those timed here. For a metal complex that any cycle doses, a whole silane, H2, O2, O3 and N2O, that is only among the forms in which it lands from the gas. Atoms count as bonded within 1.22 times the sum of their covalent radii plus 0.1 Å, and hollows of different stacking aren't told apart.", "search": "The learned potential PET-MAD began 18 scans and 40 guesses with the bonds half made, and refined the lowest. Another learned potential climbed from 32 copies of the lowest tops. DFT tried 1 of the lowest paths, and a lower one may exist. Moves between sites and conformers are taken to be faster than the step. One calculator jumped between all these structures, which is the likely cause of any warning on its trajectory's energy.", "known_errors": ["Against 15 barriers of small molecules on Ru, Rh, Ir and NiAl, derived from measurements (three are those of functionals that match molecular beams, one of them RPBE), the mean absolute error was 0.41 eV (46% of the mean size) in rev-vdW-DF2, 0.50 (55%) in r²SCAN+rVV10, 0.35 (39%) in optB88-vdW and 0.16 (18%) in RPBE. On average rev-vdW-DF2 put the 7 from the gas 0.56 eV (77%) too low, the 5 splittings on the surface 0.29 eV (31%) too low and the 3 recombinations 0.28 eV (22%) too high. In rev-vdW-DF2, 29 differences between them of over 0.2 eV (0.87 on average) were 58% off, and 86% had the right sign. So rev-vdW-DF2 missed our pass mark (0.2 eV and 25%, with differences under 50% off and 85% right in sign). RPBE met it. Trends between faces are barely tested. No measured case had a halogen, a precursor or a large ligand, or was on Mo or a silicide.", "In all 26 whole reactions that were checked against tabulated enthalpies (of metal halides, carbonyls and RuO₄), all four methods put the way from the gaseous precursor to the film too far uphill, by a mean 1.6 to 1.9 eV a molecule (47% to 57% of the mean size). Their spread doesn't show this error, and how it's shared among the steps is unknown.", "A random 162 steps were searched again on PET-MAD alone, about three times as hard and from another seed. In rev-vdW-DF2 its top was over 0.1 eV lower (about 14% of a typical barrier) in 24, and that much higher in 11. Only 10 of the lower ones were converged saddles that lead to the products, and those were at most 0.5 eV lower.", "As a test of the program alone, VASP made r²SCAN+rVV10 single points on the same structures for 1099 steps of smaller fragments without spin. Its barriers differed from our DFT code's by a mean 0.004 eV (0.6% of their mean size), and by at most 0.03."], "outcome": "The top is a saddle that was converged on DFT's forces, with a negative curvature along its mode. DFT relaxations from its two sides gave the structures before and after it. Those could stop at 0.05 eV/Å, so either may be a shelf and no true minimum. It's the highest point of a path of several stages, not all of which DFT followed.", "top_above_the_reactants_eV": {"rev-vdW-DF2": 1.56, "r²SCAN+rVV10": 1.81, "optB88-vdW": 1.61, "RPBE": 1.5, "range": "0.31 eV, 19% of their mean size (0.25 eV without RPBE)"}, "reaction_energy_eV": {"rev-vdW-DF2": 1.38, "r²SCAN+rVV10": 1.69, "optB88-vdW": 1.39, "RPBE": 1.22, "range": "0.47 eV, 33% of their mean size (0.31 eV without RPBE)", "signs": "agree"}, "rates": {"about": "By transition-state theory, at kT/h over the highest in free energy of the top and the two sides, with no tunnelling, diffusion or count of equivalent paths. Where two fragments meet, a constant is per site, and is to be multiplied by both coverages. The adsorbate's atoms vibrate harmonically on a rigid slab, with imaginary modes and those under 50 cm⁻¹ raised to that, which understates the entropy of what is loosely bound.", "°C": [200, 300, 400], "forward": {"rev-vdW-DF2_zero_point_change_to_the_top_eV": -0.1, "rev-vdW-DF2_prefactor_over_the_top_at_300_°C_per_s": "2.0e+13", "log10_rate_constant_per_s": {"rev-vdW-DF2": [-2.4, 0.4, 2.4], "r²SCAN+rVV10": [-5.1, -1.8, 0.5], "optB88-vdW": [-2.9, 0.0, 2.0], "RPBE": [-1.7, 1.0, 2.9], "range": [3.4, 2.8, 2.4], "range_without_RPBE": [2.7, 2.2, 1.9]}}, "backward": {"rev-vdW-DF2_zero_point_change_to_the_top_eV": -0.09, "rev-vdW-DF2_prefactor_over_the_top_at_300_°C_per_s": "1.2e+12", "log10_rate_constant_per_s": {"rev-vdW-DF2": [11.1, 11.3, 11.4], "r²SCAN+rVV10": [11.7, 11.8, 11.9], "optB88-vdW": [10.7, 11.0, 11.2], "RPBE": [10.1, 10.5, 10.7], "range": [1.6, 1.3, 1.2], "range_without_RPBE": [1.0, 0.8, 0.7]}}}, "in_rev-vdW-DF2": {"apart": {"CuCl*": "Cu to 5 Al and 1 Cu; Cl to 1 Al", "H*": "H to 1 Al and 1 Cu", "Cu*": "Cu to 5 Al and 1 Cu", "HCl*": "no bond to the slab"}, "along_the_path": {"before": {"eV_against_the_top_on_the_structures_mesh": -1.51, "parting_Cu1–Cl2_Å": 2.27, "forming_Cl2–H3_Å": 2.87, "bonded": "Cu to 5 Al and 1 Cu; Cl to 1 Al; H to 1 Al and 1 Cu"}, "top": {"eV_against_the_top_on_the_structures_mesh": 0.0, "parting_Cu1–Cl2_Å": 2.43, "forming_Cl2–H3_Å": 1.49, "bonded": "Cu to 5 Al and 1 Cu"}, "after": {"eV_against_the_top_on_the_structures_mesh": -0.1, "parting_Cu1–Cl2_Å": 2.81, "forming_Cl2–H3_Å": 1.31, "bonded": "Cu to 5 Al and 1 Cu"}}, "at_the_top": {"bonds_to_the_slab_Å": {"Cu1–Al(s)": [2.42, 2.54, 2.56, 2.75, 2.85], "Cu1–Cu(s)": [2.55]}, "own_bonds_Å": {"Cu1–Cl2": 2.43, "Cl2–H3": 1.49}, "bader_charge_e": -0.99, "bader_charges_e": {"Cu1": -0.7, "Cl2": -0.41, "H3": 0.12}, "work_function_eV": {"clean": 4.6, "with_it": 4.7}, "d_band_centre_of_the_bonded_atoms_when_clean_eV": -3.3, "largest_move_of_a_slab_atom_Å": 0.15, "wavenumbers_cm-1": "497i 54 79 95 106 158 270 418 801", "structure_Å": "Cu1 0.00 0.00 0.41; Cl2 -0.03 -1.34 2.43; H3 -0.59 -2.34 1.48; Al(s) 0.41 0.22 -1.97; Al(s) -1.63 1.70 -0.59; Al(s) 1.44 -2.19 -0.73; Cu(s) 2.45 0.12 -0.28; Al(s) 1.10 2.26 0.02; Al(s) -2.08 -1.75 -0.05"}}, "run_times": ["a search for a fragment's poses with the learned potential PET-MAD (74 atoms): 239 s on 16 vCPUs (AMD EPYC).", "a search for a step's saddles with the learned potential PET-MAD (75 atoms): 807 s on 16 vCPUs (Intel Xeon).", "rev-vdW-DF2 search for a saddle and its ends in our DFT code, with the learned potential PET-MAD choosing the steps, 2 runs (75 atoms): 300 to 394 s each on 16 vCPUs (AMD EPYC).", "rev-vdW-DF2 relaxation of a slab in our DFT code (72 atoms): 53 s on 16 vCPUs (Intel Xeon).", "rev-vdW-DF2 single point on a slab in our DFT code, with a search for lower electronic states, 3 runs (72 to 75 atoms): 18 to 276 s each on 16 vCPUs (AMD EPYC, Intel Xeon).", "r²SCAN+rVV10 single point on a slab in our DFT code, with a search for lower electronic states, 2 runs (72 to 75 atoms): 111 to 152 s each on 16 vCPUs (AMD EPYC, Intel Xeon).", "optB88-vdW single point on a slab in our DFT code, with a search for lower electronic states, 2 runs (72 to 75 atoms): 28 to 77 s each on 16 vCPUs (AMD EPYC, Intel Xeon).", "RPBE single point on a slab in our DFT code, with a search for lower electronic states, 2 runs (72 to 75 atoms): 21 to 39 s each on 16 vCPUs (AMD EPYC).", "searches for saddles and their ends with a learned potential, and not DFT (75 atoms): 43 s on one shared H100.", "rev-vdW-DF2 force constants of an adsorbate by finite differences in our DFT code (75 atoms): 233 s on 16 vCPUs (AMD EPYC)."]}